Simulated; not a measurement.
{"formula": "RbAs", "space_group": "P2_12_12_1", "property": "band gap", "method": {"name": "HSE06, without phonons or spin–orbit coupling, but for the values that name the coupling", "program": "dft", "known_error": "In our tests on 150 semiconductors to which it gave 1 to 4 eV, HSE06 missed the measured gap by 0.3 eV on average, and was up to about 1 eV too narrow in ionic ones."}, "values": {"band_gap_eV": 1.29, "gap_type": "direct", "valence_top_at": "Γ", "conduction_bottom_at": "Γ", "least_direct_gap_eV": 1.29, "band_gap_with_spin_orbit_eV": 1.28}, "structure": {"cell": {"a": 6.56, "b": 6.88, "c": 11.98}, "sites": [["Rb", "4a", 0.0959, 0.1122, 0.4153], ["Rb", "4a", 0.1723, 0.3378, 0.78], ["As", "4a", 0.0913, 0.5727, 0.5286], ["As", "4a", 0.1738, 0.1811, 0.1086]], "relaxed_in": "r²SCAN+rVV10", "starting_structure": "a measured one from the Crystallography Open Database"}, "ground_state": {"method": "r²SCAN+rVV10", "program": "dft", "energy_above_hull_meV_per_atom": 0, "band_gap_eV": 0.92, "magnetic_order": "none"}, "notes_on_the_results": {"notes": ["The gap with spin–orbit coupling is HSE06's, less the 0.01 eV that the coupling takes from the gap in r²SCAN on this structure."]}, "run_times": {"this_property": ["HSE06 single point (16 atoms, 32 k-points): 39 s on 32 vCPUs (AMD EPYC).", "r²SCAN single point, 2 runs (16 atoms): 18 s (18 k-points) and 51 s (72 k-points) on 4 vCPUs (AMD EPYC).", "r²SCAN single point with band energies (16 atoms, 48 k-points, bands at 70 k-points): 40 s on 16 vCPUs (AMD EPYC).", "r²SCAN single point with band energies (16 atoms, 48 k-points, bands at 4 k-points): 39 s on 4 vCPUs (AMD EPYC).", "r²SCAN+SOC single point with band energies (16 atoms, 36 k-points, with a search for the band edges over many further k-points): 2.6 min on 16 vCPUs (AMD EPYC).", "Together these used 81 vCPU-minutes.", "Of these, the runs added for a study of the band edges with spin–orbit coupling (methods run: r²SCAN, r²SCAN+SOC) used 60 vCPU-minutes.", "A calculation may also rest on runs that weren't added for it."]}}